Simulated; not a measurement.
{"formula": "MnSnGeO5", "space_group": "C2/c", "property": "electric field gradients and quadrupole couplings", "method": {"name": "r²SCAN+U (U = 1.7 eV on Mn)", "program": "dft", "known_error": "In our tests on 74 crystals, none a known magnet or with a U, 83 quadrupole couplings lay typically 10% from the measured ones, but small ones can be far off, and in four salts with nearly degenerate d orbitals Fe's Mössbauer splittings were mostly 1.6 to 3 times too large."}, "notes": ["The gradients are for atoms at rest. Vzz is the tensor's principal value of largest size. A coupling is the size of eQVzz/h, for the isotope's tabulated quadrupole moment Q (Stone, IAEA, INDC(NDS)-0833, 2021). A site's number counts its element's sites in the structure's order.", "Spin–orbit coupling is left out, which can move the gradients at and beside Sn. In our tests it moved some heavy elements' by next to nothing, and Bi's in Bi₂Se₃ by over half.", "The gradients are those of the magnetic state, whose order, uneven filling of the orbitals or slight distortion can give a site a gradient or an asymmetry that the structure's symmetry forbids. Where it makes a site's atoms differ, the largest is given. An NQR line leaves out the hyperfine field of that order, which would split it.", "The remaining notes are on the crystal's structure and ground state.", "In our tests on oxides of divalent Mn or Ni, the gap in r²SCAN with a U was mostly too narrow, by up to 1.8 eV.", "r²SCAN+U can choose the wrong magnetic order, or give one to a crystal that really has none."], "structure": {"cell": {"a": 6.681, "b": 8.808, "c": 7.299, "beta": 113.77}, "sites": [["Mn", "4e", 0, 0.3312, 0.25], ["Sn", "4a", 0, 0, 0], ["Ge", "4e", 0, 0.6767, 0.25], ["O", "4e", 0, 0.0967, 0.25], ["O", "8f", 0.126, 0.2077, 0.6322], ["O", "8f", 0.1737, 0.4527, 0.9232]], "relaxed_in": "r²SCAN+U (U = 1.7 eV on Mn)", "starting_structure": "a calculated one from the Alexandria database"}, "values": {"sites": {"Mn": {"Vzz_1e21_V_per_m2": 9.64, "asymmetry": 0.63, "Vzz_axis": "at 90° to its shortest bond (to O)", "isotope": "55Mn", "quadrupole_coupling_size_MHz": 76.9, "highest_NQR_line_MHz": 21.6}, "Sn": {"Vzz_1e21_V_per_m2": -9.4, "asymmetry": 0.6}, "Ge": {"Vzz_1e21_V_per_m2": -3.43, "asymmetry": 0.62, "isotope": "73Ge", "quadrupole_coupling_size_MHz": 16.2, "highest_NQR_line_MHz": 2.62}, "O1": {"Vzz_1e21_V_per_m2": -9.68, "asymmetry": 0.73, "isotope": "17O", "quadrupole_coupling_size_MHz": 5.99, "highest_NQR_line_MHz": 1.66}, "O2": {"Vzz_1e21_V_per_m2": 8.33, "asymmetry": 0.65, "isotope": "17O", "quadrupole_coupling_size_MHz": 5.15, "highest_NQR_line_MHz": 1.44}, "O3": {"Vzz_1e21_V_per_m2": 8.24, "asymmetry": 0.6, "isotope": "17O", "quadrupole_coupling_size_MHz": 5.1, "highest_NQR_line_MHz": 1.44}}}, "ground_state": {"method": "r²SCAN+U", "program": "dft", "energy_above_hull_meV_per_atom": 44, "magnetic_order": "antiferromagnetic"}, "notes_on_the_results": {"notes": ["By Löwdin's projections, Mn's d orbitals hold 5.18 electrons, and dxy + dx²−y² − (dxz + dyz)/2 − dz² is +0.07, with z along the axis of Vzz. These counts move charge from anions to cations, so they compare only between sites with like neighbours, and to about 0.03 electron. A positive imbalance makes Vzz more positive, but uneven p orbitals, which aren't counted, often outweigh it."]}, "run_times": {"this_property": ["r²SCAN+U single point with electric field gradients (16 atoms, 245 k-points, spin-polarised): 43 s on 16 vCPUs (AMD EPYC).", "r²SCAN+U single point (16 atoms, 245 k-points, spin-polarised): 55 s on 16 vCPUs (AMD EPYC).", "Together these used 26 vCPU-minutes."]}}